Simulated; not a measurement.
{"formula": "LaAu2Ga3", "space_group": "P6/mmm", "property": "Bader charges", "method": {"name": "r²SCAN, with Bader's analysis of the density", "program": "our DFT code", "known_error": "In our tests on over 100 crystals, our DFT code's and VASP's mean charges of an element differed by 0.01 e in the median, and by about 0.3 e at most, in perchlorates, where our DFT code's match a calculation with all the electrons."}, "notes": ["A Bader charge is not an oxidation state: in a salt it's usually smaller, and in an alloy it also counts how the atoms share the space.", "Our own script averages the atoms' charges, and gives any maximum of the density on a bond between two like atoms of a non-metal or metalloid to those atoms.", "Electrons between the atoms, as in an electride, count as an atom's unless the density has a maximum there.", "The values leave out spin–orbit coupling."], "structure": {"cell": {"a": 5.6, "c": 4.38}, "sites": [["La", "1a", 0, 0, 0], ["Au", "2c", "1/3", "2/3", 0], ["Ga", "3g", 0.5, 0, 0.5]], "relaxed_in": "r²SCAN", "starting_structure": "a calculated one from the Alexandria database"}, "values": {"mean_charges_e": {"La": 1.58, "Au": -0.92, "Ga": 0.09}, "mean_basin_volumes_Å3": {"La": 22.5, "Au": 22.2, "Ga": 17.4}}, "ground_state": {"method": "r²SCAN", "program": "our DFT code", "energy_above_hull_meV_per_atom": 104, "magnetic_order": "none"}, "run_times": {"this_property": ["Our DFT code, r²SCAN single point with Bader charges (6 atoms, 891 k-points): 25 s on 4 vCPUs (Intel Xeon)."]}}